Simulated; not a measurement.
{"formula": "Ca4PdIn", "space_group": "C2/c", "property": "relaxed structure and formation energy", "method": {"name": "r²SCAN", "program": "dft", "known_error": "On alloys and other crystals with few anions or none in our tests, it missed measured formation enthalpies by 0.05 eV per atom and volumes by 1.5% on average. Its competing phases and elements may have used any of our builds. Put on one zero, their energies agreed within 0.13 meV per atom in nine of ten, but about one magnetic run in fifty ended in another state."}, "notes": ["A learned potential took the relaxation's first steps, and DFT finished it. No distortion of lower symmetry was looked for, except any that an order of spins or orbitals brings, so the crystal may be unstable against one.", "The hull is built from a list of measured and predicted phases of these elements, in the same method. Most of those were relaxed by a learned potential and then loosely by DFT, which in a few left the potential's cell as it was.", "In our tests the cohesive energies of 22 transition metals missed by 0.4 eV per atom on average, and a compound carries its elements' errors in proportion.", "The states at the Fermi level are averaged over about 0.1 eV.", "A label such as Ca1 counts that element's sites, in the structure's order.", "The formation energy is relative to fcc Ca, fcc Pd (ferromagnetic in r²SCAN, unlike the real metal; the moments lower that metal by about 10 meV per Pd atom) and tetragonal In.", "Our list of phases has no other structure of this formula, so none was compared."], "caution": "Some of these results are doubtful; see the notes after them.", "values": {"formation_energy_eV_per_atom": -0.471, "energy_above_hull_meV_per_atom": 56, "cohesive_energy_eV_per_atom": 2.94, "band_gap_eV": 0.0, "states_at_fermi_level_per_eV_per_atom": 0.64, "unenhanced_sommerfeld_coefficient_mJ_per_K2_per_mol_of_atoms": 1.5, "density_g_per_cm3": 3.46, "volume_Å3_per_atom": 30.49, "magnetic_order": "none", "dimensions_of_bonding": 3, "is_polar": false, "nearest_neighbours_Å": {"Ca–Pd": 2.99, "Ca–In": 3.3}, "neighbours": {"Ca1": "2 Pd at 2.99 and 3.02 Å, 2 In at 3.30 and 3.36 Å and 8 Ca at 3.59 to 3.95 Å", "Ca2": "2 Pd at 3.09 and 3.15 Å, 3 In (1 at 3.36, 1 at 3.55 and 1 at 3.67 Å) and 8 Ca at 3.56 to 3.95 Å", "Pd": "8 Ca at 2.99 to 3.15 Å and 2 Pd at 3.03 Å", "In": "10 Ca at 3.30 to 3.67 Å"}, "lowest_mixture_of_other_formulas": [{"formula": "Ca5Pd2In", "space_group": "I4/mcm", "share_of_atoms": 0.583, "formation_energy_eV_per_atom": -0.594, "structure_is_from": "Alexandria"}, {"formula": "Ca8In3", "space_group": "P-1", "share_of_atoms": 0.344, "formation_energy_eV_per_atom": -0.423, "structure_is_from": "the Materials Project"}, {"formula": "Ca5Pd2", "space_group": "C2/c", "share_of_atoms": 0.073, "formation_energy_eV_per_atom": -0.484, "structure_is_from": "the Materials Project"}], "energy_above_that_mixture_meV_per_atom": 56}, "structure": {"cell": {"a": 9.228, "b": 13.995, "c": 6.06, "beta": 110.76}, "sites": [["Ca", "8f", 0.116, 0.1712, 0.0627], ["Ca", "8f", 0.2063, 0.4281, 0.3496], ["Pd", "4e", 0, 0.0015, 0.25], ["In", "4e", 0, 0.6318, 0.25]], "relaxed_in": "r²SCAN", "before_relaxation": {"source": "a calculated one from the Alexandria database", "space_group": "C2/c", "cell": {"a": 9.255, "b": 14.008, "c": 6.068, "beta": 110.63}, "sites": [["Ca", "8f", 0.1158, 0.1722, 0.0635], ["Ca", "8f", 0.2074, 0.427, 0.3486], ["Pd", "4e", 0, 0.0008, 0.25], ["In", "4e", 0, 0.6306, 0.25]]}}, "notes_on_the_results": {"notes": ["In a separate calculation of its elastic constants at 0 K, a strain lowered the structure's energy, so it came out mechanically unstable. These values are for it undistorted.", "No lower state came from starting with parallel or opposed spins."]}, "run_times": {"relaxation_and_ground_state": ["The learned potential PET-MAD, first guess at the structure, which DFT may not use (12 atoms): 11 s on 4 vCPUs (Intel Xeon).", "r²SCAN single point, 2 runs (12 atoms): 17 s (96 k-points, light settings) and 49 s (24 k-points, spin-polarised) on 4 vCPUs (AMD EPYC).", "r²SCAN single point, 9 runs (12 atoms): from 12 s to 28 s (both of those: 96 k-points, spin-polarised, light settings) on 16 vCPUs (AMD EPYC), summing to 2.9 min.", "r²SCAN relaxation (12 atoms, 105 k-points, 5 steps): 16 s on 16 vCPUs (AMD EPYC).", "r²SCAN single point with band energies (12 atoms, 144 k-points, bands at 188 k-points): 32 s on 16 vCPUs (AMD EPYC).", "Together these used 65 vCPU-minutes."]}}